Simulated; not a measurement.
{"formula": "C14H10ClNO3S", "space_group": "P-1", "property": "effective masses", "method": {"name": "r²SCAN+rVV10 without spin–orbit coupling or phonons, as the bare bands' conductivity masses, averaged over each edge's carriers at 300 K", "program": "The DFT code and BoltzTraP2 26.3.1"}, "notes": ["A carrier's mass is the harmonic mean over directions.", "The distance to the next band is the least at one k-point, among the states within 0.1 eV of the edge.", "Values are capped at 50 mₑ. A heavier mass is only rough, and the interpolation's noise can make it far too light.", "Coordinates of k are in the reciprocal axes of the conventional cell.", "The remaining notes are on the crystal's structure and ground state.", "In a crystal of molecules, the gap in r²SCAN+rVV10 was typically 35 to 45% narrower than by G₀W₀ in our tests."], "structure": {"cell": {"a": 7.558, "b": 7.153, "c": 13.259, "alpha": 95.26, "beta": 103.65, "gamma": 113.84}, "sites": [["C", "2i", 0.008, 0.3273, 0.1194], ["C", "2i", 0.0526, 0.7558, 0.9888], ["C", "2i", 0.1256, 0.6301, 0.8367], ["C", "2i", 0.2196, 0.3811, 0.1867], ["C", "2i", 0.2417, 0.4495, 0.3793], ["C", "2i", 0.2426, 0.7934, 0.0533], ["C", "2i", 0.2484, 0.341, 0.4687], ["C", "2i", 0.2511, 0.4126, 0.57], ["C", "2i", 0.2526, 0.15, 0.4434], ["C", "2i", 0.2603, 0.2898, 0.6446], ["C", "2i", 0.2643, 0.0265, 0.5166], ["C", "2i", 0.2682, 0.1006, 0.6186], ["C", "2i", 0.3161, 0.6686, 0.8998], ["C", "2i", 0.3718, 0.7479, 0.0078], ["H", "2i", 0.0495, 0.2105, 0.9755], ["H", "2i", 0.0794, 0.562, 0.7529], ["H", "2i", 0.2483, 0.5616, 0.5896], ["H", "2i", 0.2599, 0.3396, 0.7241], ["H", "2i", 0.2896, 0.857, 0.1375], ["H", "2i", 0.2702, 0.8797, 0.4953], ["H", "2i", 0.2789, 0.01, 0.679], ["H", "2i", 0.3155, 0.5497, 0.2029], ["H", "2i", 0.2881, 0.3032, 0.1452], ["H", "2i", 0.4195, 0.6353, 0.8658], ["O", "2i", 0.0626, 0.9255, 0.2439], ["O", "2i", 0.2446, 0.6212, 0.381], ["O", "2i", 0.4345, 0.1144, 0.2989], ["N", "2i", 0.2294, 0.3238, 0.2901], ["S", "2i", 0.2446, 0.1004, 0.3096], ["Cl", "2i", 0.391, 0.2092, 0.9126]], "relaxed_in": "r²SCAN+rVV10", "starting_structure": "a measured one from the Crystallography Open Database"}, "values": {"electron_mass_mₑ": 11, "electron_masses_by_direction_mₑ": {"along [1−10]": 3.9, "at 3° from [110]": 45, "normal to the ab plane": "over 50"}, "electron_density_of_states_mass_mₑ": 12, "effective_density_of_conduction_states_at_300_K_per_cm3": 1e+21, "conduction_bottom_at": "zone-boundary point k = (0.5, 0, 0)", "distance_to_the_next_conduction_band_eV": 0.01, "hole_mass_mₑ": 5.1, "hole_masses_by_direction_mₑ": {"along [110]": 2.3, "at 3° from [1−10]": 6.1, "normal to the ab plane": "over 50"}, "hole_density_of_states_mass_mₑ": 5.1, "effective_density_of_valence_states_at_300_K_per_cm3": 2.9e+20, "valence_top_at": "zone-boundary point k = (0, 0.5, −0.5)", "distance_to_the_next_valence_band_eV": 0.31}, "ground_state": {"method": "r²SCAN+rVV10", "program": "dft", "energy_above_hull_meV_per_atom": 288, "magnetic_order": "none"}, "notes_on_the_results": {"notes": ["The conduction band comes within 0.02 eV of its bottom at the zone-boundary point k = (0, 0.5, 0) too.", "Electrons, whose edge lies at the zone-boundary point k = (0.5, 0, 0): 3.93 mₑ along [1−10], 45.4 at 3° from [110] and 810 normal to the ab plane, with a harmonic mean of 10.8. Their band comes within 0.02 eV of that edge at the zone-boundary point k = (0, 0.5, 0), where the gap counts as direct. Their density-of-states mass, with all bands and valleys, is 11.7 mₑ. At the edge's own wavevector, the next band lies 0.14 eV higher. Among the states within 0.1 eV of the edge, that vertical distance falls to about 0.01 eV.", "The valence band comes within 0.02 eV of its top at the zone-boundary point k = (0, 0.5, 0) too.", "Holes, whose edge lies at the zone-boundary point k = (0, 0.5, −0.5): 2.34 mₑ along [110], 6.13 at 3° from [1−10] and 3400 normal to the ab plane, with a harmonic mean of 5.08. Their band comes within 0.02 eV of that edge at the zone-boundary point k = (0, 0.5, 0), where the gap counts as direct. Their density-of-states mass, with all bands and valleys, is 5.14 mₑ. At the edge's own wavevector, the next band lies 0.63 eV lower. Among the states within 0.1 eV of the edge, that vertical distance falls to about 0.31 eV."], "on_the_method": {"known_error": "We have no test on crystals of molecules or on bands as narrow as its electrons' and holes', whose masses depend strongly on the functional, and whose real carriers often hop as small polarons."}}, "run_times": {"this_property": ["r²SCAN+rVV10 single point with band energies, 5 runs (60 atoms, 18 k-points): from 26 s (bands at 46 k-points) to 2.2 min (bands at 320 k-points) on 16 vCPUs (Intel Xeon), summing to 6.0 min.", "BoltzTraP2, band interpolation and Boltzmann transport (60 atoms, 4 bands, 442 irreducible k-points): 4 s on 4 vCPUs (AMD EPYC).", "Together these used 95 vCPU-minutes."]}}